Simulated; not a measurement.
{"formula": "MgFe2PdO6", "space_group": "R3", "property": "Bader charges", "method": {"name": "r²SCAN+U (U = 2.5 eV on Fe), with Bader's analysis of the density", "program": "our DFT code", "known_error": "In our tests on over 100 crystals, our DFT code's and VASP's mean charges of an element differed by 0.01 e in the median, and by about 0.3 e at most, in perchlorates, where our DFT code's match a calculation with all the electrons."}, "notes": ["A Bader charge is not an oxidation state: in a salt it's usually smaller, and in an alloy it also counts how the atoms share the space.", "Our own script averages the atoms' charges, and gives any maximum of the density on a bond between two like atoms of a non-metal or metalloid to those atoms.", "The remaining notes are on the crystal's structure and ground state.", "In our tests on oxides, the gap in r²SCAN with a U missed measured ones by 0.5 eV on average, and was about as often too wide as too narrow.", "r²SCAN+U can choose the wrong magnetic order, or give one to a crystal that really has none."], "structure": {"cell": {"a": 5.089, "c": 13.796}, "sites": [["Mg", "3a", 0, 0, 0], ["Fe", "3a", 0, 0, 0.2067], ["Fe", "3a", 0, 0, 0.493], ["Pd", "3a", 0, 0, 0.6968], ["O", "9b", 0.03, 0.3561, 0.7712], ["O", "9b", 0.0375, 0.6759, 0.2694]], "relaxed_in": "r²SCAN+U (U = 2.5 eV on Fe)", "starting_structure": "a calculated one, made by putting other elements into a structure from the Materials Project or the Crystallography Open Database and relaxing it with the learned potential PET-OMat"}, "values": {"mean_charges_e": {"Mg": 1.76, "Fe": 1.92, "Pd": 1.48, "O": -1.18}, "mean_basin_volumes_Å3": {"Mg": 4.5, "Fe": 7.8, "Pd": 11.0, "O": 12.0}}, "ground_state": {"method": "r²SCAN+U", "program": "our DFT code", "energy_above_hull_meV_per_atom": 34, "magnetic_order": "antiferromagnetic"}, "run_times": {"this_property": ["Our DFT code, r²SCAN+U single point with Bader charges (20 atoms, 256 k-points, spin-polarised): 31 s on 16 vCPUs (AMD EPYC)."]}}